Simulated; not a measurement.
{"series": "SiHOCH3* → SiOCH3* + H*, on the clean faces of conductors", "what_changes": "the face", "about": "These values are gathered from the members' own records, and the series may have further members that aren't given here. A pair of members is compared in the methods that have both. The methods disagree on it if two put it in opposite orders, each by more than any stated margin, and it's otherwise too close to tell if one is within that margin. Signs are counted likewise. A percentage is null where the mean size is within the margin. Agreement between methods doesn't show that they're right.", "quantities": [{"quantity": "the reaction's energy, in eV", "methods_and_checks": ["Plane-wave PAW DFT. rev-vdW-DF2 made the structures and vibrations, from starts that learned potentials proposed, and r²SCAN+rVV10, optB88-vdW and RPBE are single points on those structures. optB88-vdW is close kin to rev-vdW-DF2, so their agreement shows little, and RPBE has no dispersion, so it binds large fragments too weakly. A star marks what is adsorbed. Each fragment is alone in its cell on a clean face, where a film that grows is crowded and rough. Energies are electronic, with no zero-point energy unless they say so. Against 9 binding energies of H, O and small molecules on Ru, Rh and Ir, derived from measurements, the mean absolute error was 0.33 eV (29% of the mean size) in rev-vdW-DF2, 0.49 (43%) in r²SCAN+rVV10, 0.33 (29%) in optB88-vdW and 0.29 (25%) in RPBE. In rev-vdW-DF2, all of them were too strong. RPBE's error is mostly that of NH₃ and two alkanes, which it binds too weakly or not at all. In rev-vdW-DF2, 7 differences between them of over 0.2 eV (0.61 on average) were 25% off, and 100% had the right sign. So rev-vdW-DF2 missed our pass mark (0.2 eV and 25%, with differences under 50% off and 85% right in sign). Trends between faces are barely tested. No measured case had a halogen, a precursor or a large ligand, or was on Mo or a compound."], "members": [{"member": "HfSi(210)", "rev-vdW-DF2": 0.26, "r²SCAN+rVV10": 0.36, "optB88-vdW": 0.29, "RPBE": 0.34}, {"member": "NbSi₂(10-12)", "note": "SiHOCH3* moves an atom of the slab by 1.12 Å, so it doesn't simply lie on the face as that was cut.", "rev-vdW-DF2": -0.35, "r²SCAN+rVV10": -0.43, "optB88-vdW": -0.25, "RPBE": -0.48}, {"member": "TaSi₂(10-12)", "note": "SiHOCH3* moves an atom of the slab by 1.13 Å, so it doesn't simply lie on the face as that was cut.", "rev-vdW-DF2": -0.15, "r²SCAN+rVV10": -0.24, "optB88-vdW": -0.06, "RPBE": -0.2}, {"member": "ZrSi₂(021)", "rev-vdW-DF2": -0.63, "r²SCAN+rVV10": -0.69, "optB88-vdW": -0.53, "RPBE": -0.9}], "agreement": {"margin": 0.05, "all methods but RPBE": {"on_each_member's_sign": {"agree": 4, "disagree": 0}, "on_each_pair's_order": {"agree": 6, "disagree": 0}}, "all methods": {"on_each_member's_sign": {"agree": 4, "disagree": 0}, "on_each_pair's_order": {"agree": 6, "disagree": 0}}, "r²SCAN+rVV10 against rev-vdW-DF2": {"on_each_member's_sign": {"agree": 4, "disagree": 0}, "on_each_pair's_order": {"agree": 6, "disagree": 0}, "mean_difference": -0.0325, "mean_absolute_difference_as_percent_of_the_mean_size": 23.7, "mean_absolute_difference_in_changes_between_members_as_percent_of_their_mean_size": 20.6}, "optB88-vdW against rev-vdW-DF2": {"on_each_member's_sign": {"agree": 4, "disagree": 0}, "on_each_pair's_order": {"agree": 6, "disagree": 0}, "mean_difference": 0.08, "mean_absolute_difference_as_percent_of_the_mean_size": 23.0, "mean_absolute_difference_in_changes_between_members_as_percent_of_their_mean_size": 7.7}, "RPBE against rev-vdW-DF2": {"on_each_member's_sign": {"agree": 4, "disagree": 0}, "on_each_pair's_order": {"agree": 6, "disagree": 0}, "mean_difference": -0.0925, "mean_absolute_difference_as_percent_of_the_mean_size": 38.1, "mean_absolute_difference_in_changes_between_members_as_percent_of_their_mean_size": 39.4}}}, {"quantity": "the barrier, as the rise from the reactants to the highest of them, the top and the products, in eV", "methods_and_checks": ["Plane-wave PAW DFT. rev-vdW-DF2 made the structures and vibrations, from starts that learned potentials proposed, and r²SCAN+rVV10, optB88-vdW and RPBE are single points on those structures. optB88-vdW is close kin to rev-vdW-DF2, so their agreement shows little, and RPBE has no dispersion, so it binds large fragments too weakly. A star marks what is adsorbed. Each fragment is alone in its cell on a clean face, where a film that grows is crowded and rough. Energies are electronic, with no zero-point energy unless they say so. Against 15 barriers of small molecules on Ru, Rh, Ir and NiAl, derived from measurements (three are those of functionals that match molecular beams, one of them RPBE), the mean absolute error was 0.41 eV (46% of the mean size) in rev-vdW-DF2, 0.50 (55%) in r²SCAN+rVV10, 0.35 (39%) in optB88-vdW and 0.16 (18%) in RPBE. On average rev-vdW-DF2 put the 7 from the gas 0.56 eV (77%) too low, the 5 splittings on the surface 0.29 eV (31%) too low and the 3 recombinations 0.28 eV (22%) too high. In rev-vdW-DF2, 29 differences between them of over 0.2 eV (0.87 on average) were 58% off, and 86% had the right sign. So rev-vdW-DF2 missed our pass mark (0.2 eV and 25%, with differences under 50% off and 85% right in sign). RPBE met it. Trends between faces are barely tested. No measured case had a halogen, a precursor or a large ligand, or was on Mo or a silicide."], "members": [{"member": "HfSi(210)", "rev-vdW-DF2": 0.49, "r²SCAN+rVV10": 0.63, "optB88-vdW": 0.53, "RPBE": 0.57}, {"member": "NbSi₂(10-12)", "note": "SiHOCH3* moves an atom of the slab by 1.12 Å, so it doesn't simply lie on the face as that was cut.", "rev-vdW-DF2": 0.09, "r²SCAN+rVV10": 0.06, "optB88-vdW": 0.19, "RPBE": 0.01}, {"member": "TaSi₂(10-12)", "note": "SiHOCH3* moves an atom of the slab by 1.13 Å, so it doesn't simply lie on the face as that was cut.", "rev-vdW-DF2": 0.11, "r²SCAN+rVV10": 0.09, "optB88-vdW": 0.21, "RPBE": 0.04}, {"member": "ZrSi₂(021)", "rev-vdW-DF2": 0.27, "r²SCAN+rVV10": 0.27, "optB88-vdW": 0.34, "RPBE": 0.03}], "agreement": {"margin": 0.05, "all methods but RPBE": {"on_each_member's_sign": {"agree": 4, "disagree": 0}, "on_each_pair's_order": {"agree": 5, "disagree": 0, "too_close_to_tell": 1}}, "all methods": {"on_each_member's_sign": {"agree": 1, "disagree": 0, "too_close_to_tell": 3}, "on_each_pair's_order": {"agree": 3, "disagree": 0, "too_close_to_tell": 3}}, "r²SCAN+rVV10 against rev-vdW-DF2": {"on_each_member's_sign": {"agree": 4, "disagree": 0}, "on_each_pair's_order": {"agree": 5, "disagree": 0, "too_close_to_tell": 1}, "mean_difference": 0.0225, "mean_absolute_difference_as_percent_of_the_mean_size": 19.8, "mean_absolute_difference_in_changes_between_members_as_percent_of_their_mean_size": 39.0}, "optB88-vdW against rev-vdW-DF2": {"on_each_member's_sign": {"agree": 4, "disagree": 0}, "on_each_pair's_order": {"agree": 5, "disagree": 0, "too_close_to_tell": 1}, "mean_difference": 0.0775, "mean_absolute_difference_as_percent_of_the_mean_size": 32.3, "mean_absolute_difference_in_changes_between_members_as_percent_of_their_mean_size": 15.4}, "RPBE against rev-vdW-DF2": {"on_each_member's_sign": {"agree": 1, "disagree": 0, "too_close_to_tell": 3}, "on_each_pair's_order": {"agree": 3, "disagree": 0, "too_close_to_tell": 3}, "mean_difference": -0.0775, "mean_absolute_difference_as_percent_of_the_mean_size": 49.0, "mean_absolute_difference_in_changes_between_members_as_percent_of_their_mean_size": 71.3}}}]}